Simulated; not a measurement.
{"formula": "BaCa(HPO4)2", "space_group": "P2_1/c", "property": "Bader charges", "method": {"name": "r²SCAN, with Bader's analysis of the density", "program": "our DFT code", "known_error": "In our tests on over 100 crystals, our DFT code's and VASP's mean charges of an element differed by 0.01 e in the median, and by about 0.3 e at most, in perchlorates, where our DFT code's match a calculation with all the electrons."}, "notes": ["Sites are numbered by element in the order of the structure's list, and are given only where an element's atoms differ by 0.05 e or more.", "A Bader charge is not an oxidation state: in a salt it's usually smaller, and in an alloy it also counts how the atoms share the space.", "Our own script averages the atoms' charges, and gives any maximum of the density on a bond between two like atoms of a non-metal or metalloid to those atoms.", "The remaining notes are on the crystal's structure and ground state.", "The gap in r²SCAN is typically 20 to 30% too narrow, by our tests."], "values": {"mean_charges_e": {"Ba": 1.71, "Ca": 1.68, "H": 0.66, "P": 3.86, "O": -1.55}, "charges_of_unlike_sites_e": {"O1": -1.5, "O2": -1.55, "O3": -1.58, "O4": -1.58, "O5": -1.58, "O6": -1.58, "O7": -1.5, "O8": -1.56}, "mean_basin_volumes_Å3": {"Ba": 24.3, "Ca": 11.8, "H": 1.2, "P": 2.8, "O": 15.5}}, "structure": {"cell": {"a": 9.855, "b": 7.931, "c": 9.538, "beta": 115.64}, "sites": [["Ba", "4e", 0.2251, 0.1435, 0.0528], ["Ca", "4e", 0.2755, 0.6414, 0.2117], ["H", "4e", 0.0496, 0.6644, 0.3407], ["H", "4e", 0.4912, -0.0275, 0.3745], ["P", "4e", 0.0729, 0.5655, 0.836], ["P", "4e", 0.4988, 0.7395, 0.5751], ["O", "4e", 0.0264, 0.7345, 0.8951], ["O", "4e", 0.0766, 0.5287, 0.2561], ["O", "4e", 0.1412, 0.6095, 0.7245], ["O", "4e", 0.1779, 0.0284, 0.481], ["O", "4e", 0.3509, 0.6627, 0.557], ["O", "4e", 0.3611, 0.1377, 0.8271], ["O", "4e", 0.4859, 0.0892, 0.3283], ["O", "4e", 0.4941, 0.7159, 0.9167]], "relaxed_in": "r²SCAN", "starting_structure": "a measured one from the Crystallography Open Database"}, "ground_state": {"method": "r²SCAN", "program": "our DFT code", "energy_above_hull_meV_per_atom": 0, "magnetic_order": "none"}, "run_times": {"this_property": ["Our DFT code, r²SCAN single point with Bader charges (56 atoms, 64 k-points): 46 s on 16 vCPUs (AMD EPYC)."]}}